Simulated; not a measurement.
{"subject": "A step of wet etching: the Ti–O bond of Ti(OH)₃–OTi(OH)₃, attacked in water by F⁻, with 6 further water molecules", "context": "The cluster is a free molecule that stands for one site of TiO₂, with no lattice to hold it. A metal starts with at most four neighbours here, fewer than it has in many solids, and so may react far more easily than its film. Its levels include its uptake of water, which is taken to be fast, so they aren't like for like with a nonmetal's. It can take up only the case's own few waters, which it shares with any second metal, so it may still have too few. The etchant is met in ammonium fluoride and buffered HF. Clusters and etchants are crossed systematically, so this needn't be a workable etch, and one step's rate isn't a film's etch rate.", "cluster_smiles": "[OH][Ti]([OH])([OH])[O:2][Ti:1]([OH])([OH])[OH]", "etchant_smiles": "[F-:3]", "numbered_atoms": "1 is the centre, 2 leaves it, and 3 or an atom like it attacks. Protons on N, O, S and halogens are free to move, so the names are of the starting forms.", "total_charge": -1, "method": {"search": "A learned potential (OrbMol-v2), with a correction for the solvent that we fitted to DFT, searched at random for the complexes, intermediates and saddles, with protons passing directly or by way of the other molecules. It kept only paths on which the named etchant breaks the named bond, though a water may bind the centre too, and which leave the cluster's other bonds whole. So an attack by another of the molecules, on another bond or on a capping group may be faster. It also left out structures with a further bridge to a metal, which can be much lower. Most of that search ran on a quicker network that we taught to copy the potential, which then refined the lowest. A second search tried more of the waters on each metal, and other ways of sharing them and their protons, at the minima and saddles of the likelier paths, and a third did so again at those that then seemed to decide the barrier. DFT converged those that seemed clearly lower, and ωB97M-V chose among them. B3LYP-D4 binds each of a metal's ligands about 10 kJ/mol more weakly than ωB97M-V. That, and its liking for H₃O⁺, were then allowed for in choosing those forms, the paths and the side wells. All structures are closed shells, so no path by way of radicals, or of the solid's own electrons and holes, was searched.", "structures_and_vibrations": "B3LYP-D4 in PySCF, in a C-PCM continuum of water with SMD's radii (but at least 2 Å for metals), then converged the lowest candidates, followed each saddle downhill to both its ends by relaxations in short steps, and gave the vibrations, by differences of its forces. Its basis is def2-SVP on H to F, and def2-TZVP on heavier atoms without the main groups' f functions, with diffuse functions on N, chalcogens and halogens. Every structure, vibration and energy here is from DFT or beyond. ", "energies": "Final energies are single points by PySCF, in the def2-TZVPD basis with density fitting, in SMD's continuum of water at 25 °C, with SMD18's radii for Br and I and at least 2 Å for each metal. Elements past Kr have def2's scalar-relativistic core potentials, and there is no other relativity, no spin–orbit coupling and no counterpoise correction. The second continuum is C-PCM, with 1.2 times the van der Waals radii (1.32 Å for H, and at least 2.4 Å for metals) and no surface tensions. The values in a vacuum are on the same structures. There most ions with two or more negative charges don't bind their last electrons, which only the basis holds in. CCSD(T) is a composite estimate of its basis limit in a vacuum, with ωB97M-V's solvation energy added: Hartree–Fock in quadruple zeta, MP2's correlation extrapolated from triple and quadruple zeta (both by PySCF), and Psi4's DLPNO-CCSD(T) less its local MP2 in triple zeta, with its normal cut-offs, but for a tight one on pairs and looser ones on triples. The bases are jun-cc-pV(n+d)Z for H, B to F and Al to Cl, cc-pwCVnZ for the d block, and aug-cc-pwCVnZ less its highest diffuse shell for the heavier p block, with core potentials from Cu on. The d block's outer cores and the heavier p block's d shells are correlated, and other cores are frozen. On 14 small reactions of ours, the local approximation was 0.014 eV (0.6% of their mean size) from canonical CCSD(T) on average, and at most 0.04 eV (3%), and bound every complex a little too weakly.", "charges_and_bond_orders": "Charges, Wiberg's bond orders (both in intrinsic atomic orbitals) and frontier levels are ωB97M-V's in SMD. Atoms are numbered by their lines in that point's own structure, and angles are in degrees.", "free_energies": "A free energy adds to each method's energy the zero-point and thermal terms of a rigid rotor and harmonic oscillator, with Grimme's free-rotor entropy for soft modes, at 1 mol/L. Each state is the lowest arrangement that was found for it, with no symmetry number or entropy of conformers, so values are for one bond. Changes of conformer and of hydrogen bonds, the moves of protons away from an intermediate's centre or within the reactants' and products' complexes, and a metal's uptake of water are all taken to be fast.", "barriers_and_rates": "The barrier is the largest rise in free energy along the path, from the separate reactants, their complex, or any intermediate that is reached before that rise's top. B3LYP-D4, with estimated thermal terms, judges which minima off the path are so reached. But where such a minimum seemed deep enough to raise the barrier, and its way in lay within about 30 kJ/mol of that top, ωB97M-V at 25 °C settles it for all methods. Every method's barrier is along the path that is lowest by ωB97M-V, which needn't be its own lowest. Rates are Eyring's, with no tunnelling or recrossing. The continuum is that of pure water at 25 °C at every temperature, which is a rough stand-in for a hot or concentrated bath, and its own entropy is counted in the energy. Bringing molecules together costs a gas's entropy here, so a barrier from the separate reactants probably grows too fast with temperature, by roughly 15 kJ/mol in 100 K, and these rates give no reliable activation energy."}, "known_errors": "These calculations missed their check against measurements, in every method. On 31 measured rates of molecules in water, ωB97M-V's barriers are 13 kJ/mol (17%) off on average, which is over a hundredfold in rate. It orders 49 of 53 clearly different pairs of molecules' rates rightly, but its differences are about as far off as the measured ones are large. Against 19 etch rates of Si, Ge and their compounds, each taken as one site's barrier, it's 27 kJ/mol (30%) off, and orders only 16 of 21 clear pairs rightly, so it doesn't predict selectivities. Its 22 activation energies are 30 kJ/mol (51%) too low on average. No molecule tested an oxidation, fluoride's attack on Si, or any bond of Si or Ge but Si–O, and nothing tested HfO₂, ZrO₂, a low-k film or any III–V compound but AlN. For metals, ωB97M-V's barriers are 15 kJ/mol (29%) too low on average for eight exchanges on dissolved Al and Ga. Against nine etch rates of metals' oxides they are 44 (54%) too low, and order only 8 of 14 clear pairs rightly. In our own tests, three new searches in place of the one, with an earlier and less thorough way of following them up, moved 102 barriers by 4 kJ/mol (6%) on average, 13 of them by over 10, and by at most 26. Converging and vibrating the structures again in a triple-zeta basis on every atom moved 21 smaller cases' barriers by 1.2 kJ/mol (1.4%) on average, and by at most 4. The forces leave out the grid's response. Adding it, on a finer grid, moved 34 structures' free energies by 0.3 kJ/mol on average (0.4% of a typical barrier), and by at most 3.", "separate_reactants": {"about": "The zero of every level is the cluster alone at 1 mol/L, and the etchant together with its waters at 1 mol/L, each in the continuum. Its metal has taken up no more water there, so the other levels include any that it then binds. The etchant's waters are arranged as in a further search, for forms with fewer hydrogen bonds, whose softer vibrations lower the free energy. ", "cluster": {"centre": "Ti6", "centre's_charge": 1.53, "centre's_neighbours": [{"atoms": "Ti6–O5", "group": "O(Ti), which leaves", "length_ang": 1.803, "bond_order": 0.99, "charge": -0.75, "hydrogen_bonds_accepted": 0}, {"atoms": "Ti6–O7", "group": "OH", "length_ang": 1.813, "bond_order": 0.99, "charge": -0.79, "hydrogen_bonds_accepted": 0, "angle_from_the_leaving_atom": 113}, {"atoms": "Ti6–O8", "group": "OH", "length_ang": 1.843, "bond_order": 0.87, "charge": -0.8, "hydrogen_bonds_accepted": 1, "angle_from_the_leaving_atom": 102}, {"atoms": "Ti6–O9", "group": "OH", "length_ang": 1.822, "bond_order": 0.96, "charge": -0.8, "hydrogen_bonds_accepted": 0, "angle_from_the_leaving_atom": 112}], "highest_filled_eV": -11.124, "lowest_empty_eV": 0.459}, "etchant_with_its_waters": {"molecules": "F⁻ + 6 H₂O", "highest_filled_eV": -11.14, "imaginary_modes_counted_as_real_per_cm": ["4i"]}}, "mechanism": "binding first: the metal takes a new group, beside its waters or in place of one, and the bond breaks afterwards", "lowest_path_found": [{"point": "the reactants' complex", "molecules": "Ti₂H₁₂O₁₀ + F⁻ + 3 H₂O", "free_energy_at_25_C_kJ_per_mol": {"ωB97M-V": 15.3, "PBE0-D3(BJ)": 24.0, "r²SCAN-D4": 6.6, "LC-ωPBE-D3(BJ)": 20.1, "ωB97M-V in C-PCM": 1.8}, "energy_without_thermal_terms_by_ωB97M-V_kJ_per_mol": -99.7, "centre": "Ti6", "centre's_charge": 1.47, "centre's_neighbours": [{"atoms": "Ti6–O5", "group": "O(Ti), which leaves", "length_ang": 1.777, "bond_order": 1.08, "charge": -0.76, "hydrogen_bonds_accepted": 0}, {"atoms": "Ti6–O7", "group": "OH", "length_ang": 1.832, "bond_order": 1.0, "charge": -0.82, "hydrogen_bonds_accepted": 0, "angle_from_the_leaving_atom": 99}, {"atoms": "Ti6–O8", "group": "OH", "length_ang": 1.872, "bond_order": 0.84, "charge": -0.85, "hydrogen_bonds_accepted": 0, "angle_from_the_leaving_atom": 117}, {"atoms": "Ti6–O9", "group": "OH", "length_ang": 1.9, "bond_order": 0.73, "charge": -0.84, "hydrogen_bonds_accepted": 1, "angle_from_the_leaving_atom": 115}, {"atoms": "Ti6–O11", "group": "OH₂", "length_ang": 2.326, "bond_order": 0.21, "charge": -0.78, "hydrogen_bonds_accepted": 0, "angle_from_the_leaving_atom": 83}]}, {"point": "saddle 1", "what": "Between the two ends of its descents, Ti6–F10 forms.", "unstable_mode_per_cm": "106i", "that_mode_mostly_changes": ["Ti6–F10"], "free_energy_at_25_C_kJ_per_mol": {"ωB97M-V": 19.8, "PBE0-D3(BJ)": 24.8, "r²SCAN-D4": 7.6, "LC-ωPBE-D3(BJ)": 30.1, "ωB97M-V in C-PCM": 0.1}, "energy_without_thermal_terms_by_ωB97M-V_kJ_per_mol": -89.6, "centre": "Ti6", "centre's_charge": 1.48, "centre's_neighbours": [{"atoms": "Ti6–O5", "group": "O(Ti), which leaves", "length_ang": 1.781, "bond_order": 1.06, "charge": -0.77, "hydrogen_bonds_accepted": 0}, {"atoms": "Ti6–O7", "group": "OH", "length_ang": 1.851, "bond_order": 0.89, "charge": -0.85, "hydrogen_bonds_accepted": 0, "angle_from_the_leaving_atom": 115}, {"atoms": "Ti6–O8", "group": "OH", "length_ang": 1.818, "bond_order": 1.02, "charge": -0.81, "hydrogen_bonds_accepted": 0, "angle_from_the_leaving_atom": 104}, {"atoms": "Ti6–O9", "group": "OH", "length_ang": 1.866, "bond_order": 0.81, "charge": -0.85, "hydrogen_bonds_accepted": 1, "angle_from_the_leaving_atom": 108}, {"atoms": "Ti6–F10", "group": "F", "length_ang": 2.758, "bond_order": 0.07, "charge": -0.7, "hydrogen_bonds_accepted": 3, "angle_from_the_leaving_atom": 79}]}, {"point": "intermediate 1", "what": "an intermediate with the bond whole, and a new group other than water on the metal", "molecules": "Ti₂H₆O₇F⁻ + 6 H₂O", "free_energy_at_25_C_kJ_per_mol": {"ωB97M-V": -8.2, "PBE0-D3(BJ)": -14.8, "r²SCAN-D4": -22.0, "LC-ωPBE-D3(BJ)": -6.3, "ωB97M-V in C-PCM": -28.7}, "energy_without_thermal_terms_by_ωB97M-V_kJ_per_mol": -125.6, "centre": "Ti6", "centre's_charge": 1.53, "centre's_neighbours": [{"atoms": "Ti6–O5", "group": "O(Ti), which leaves", "length_ang": 1.765, "bond_order": 1.13, "charge": -0.75, "hydrogen_bonds_accepted": 0}, {"atoms": "Ti6–O7", "group": "OH₂", "length_ang": 2.142, "bond_order": 0.34, "charge": -0.75, "hydrogen_bonds_accepted": 0, "angle_from_the_leaving_atom": 95}, {"atoms": "Ti6–O8", "group": "OH", "length_ang": 1.88, "bond_order": 0.81, "charge": -0.82, "hydrogen_bonds_accepted": 1, "angle_from_the_leaving_atom": 110}, {"atoms": "Ti6–O9", "group": "OH", "length_ang": 1.879, "bond_order": 0.81, "charge": -0.82, "hydrogen_bonds_accepted": 1, "angle_from_the_leaving_atom": 112}, {"atoms": "Ti6–F10", "group": "F", "length_ang": 1.85, "bond_order": 0.7, "charge": -0.56, "hydrogen_bonds_accepted": 0, "angle_from_the_leaving_atom": 101}]}, {"point": "saddle 2", "what": "Between the two ends of its descents, Ti6–O5 breaks.", "unstable_mode_per_cm": "78i", "that_mode_mostly_changes": ["O5–Ti6"], "free_energy_at_25_C_kJ_per_mol": {"ωB97M-V": 27.9, "PBE0-D3(BJ)": 36.9, "r²SCAN-D4": 21.8, "LC-ωPBE-D3(BJ)": 32.0, "ωB97M-V in C-PCM": 8.9}, "energy_without_thermal_terms_by_ωB97M-V_kJ_per_mol": -86.7, "centre": "Ti6", "centre's_charge": 1.48, "centre's_neighbours": [{"atoms": "Ti6–O5", "group": "O(Ti), which leaves", "length_ang": 2.793, "bond_order": 0.1, "charge": -0.69, "hydrogen_bonds_accepted": 1}, {"atoms": "Ti6–O7", "group": "OH", "length_ang": 1.854, "bond_order": 0.86, "charge": -0.87, "hydrogen_bonds_accepted": 0, "angle_from_the_leaving_atom": 77}, {"atoms": "Ti6–O8", "group": "O", "length_ang": 1.696, "bond_order": 1.54, "charge": -0.79, "hydrogen_bonds_accepted": 2, "angle_from_the_leaving_atom": 82}, {"atoms": "Ti6–O9", "group": "OH", "length_ang": 1.908, "bond_order": 0.69, "charge": -0.84, "hydrogen_bonds_accepted": 1, "angle_from_the_leaving_atom": 76}, {"atoms": "Ti6–F10", "group": "F", "length_ang": 1.849, "bond_order": 0.69, "charge": -0.57, "hydrogen_bonds_accepted": 0, "angle_from_the_leaving_atom": 172}]}, {"point": "the products' complex", "molecules": "TiH₈O₆ + TiH₄O₄F⁻ + 3 H₂O", "free_energy_at_25_C_kJ_per_mol": {"ωB97M-V": 15.9, "PBE0-D3(BJ)": 26.5, "r²SCAN-D4": 8.0, "LC-ωPBE-D3(BJ)": 24.5, "ωB97M-V in C-PCM": 0.9}, "energy_without_thermal_terms_by_ωB97M-V_kJ_per_mol": -98.6, "centre": "Ti6", "centre's_charge": 1.44, "centre's_neighbours": [{"atoms": "Ti6–O5", "group": "OH(Ti), which leaves", "length_ang": 3.86, "bond_order": 0, "charge": -0.81, "hydrogen_bonds_accepted": 1}, {"atoms": "Ti6–O7", "group": "O", "length_ang": 1.662, "bond_order": 1.82, "charge": -0.77, "hydrogen_bonds_accepted": 0}, {"atoms": "Ti6–O8", "group": "OH", "length_ang": 1.942, "bond_order": 0.64, "charge": -0.87, "hydrogen_bonds_accepted": 1}, {"atoms": "Ti6–O9", "group": "OH", "length_ang": 1.984, "bond_order": 0.54, "charge": -0.86, "hydrogen_bonds_accepted": 2}, {"atoms": "Ti6–F10", "group": "F", "length_ang": 1.908, "bond_order": 0.56, "charge": -0.6, "hydrogen_bonds_accepted": 1}, {"atoms": "Ti6–O15", "group": "OH₂", "length_ang": 2.135, "bond_order": 0.34, "charge": -0.75, "hydrogen_bonds_accepted": 0}]}], "barrier": {"at_25_C_kJ_per_mol": {"ωB97M-V": 36.2, "PBE0-D3(BJ)": 51.7, "r²SCAN-D4": 43.8, "LC-ωPBE-D3(BJ)": 38.3, "ωB97M-V in C-PCM": 37.6}, "range_over_the_methods_kJ_per_mol": 15.5, "that_range_as_percent_of_ωB97M-V's_barrier": 43, "by_ωB97M-V_it_runs": "from intermediate 1 to saddle 2", "its_parts_by_ωB97M-V_kJ_per_mol": {"energy_in_a_vacuum": 104.4, "the_continuum": -65.5, "zero_point_energy": -3.0, "thermal_enthalpy": -0.4, "minus_T_times_entropy": 0.7}, "the_same_rise_by_the_structures'_B3LYP-D4_kJ_per_mol": 51.5}, "rates": [{"celsius": 25, "barrier_by_ωB97M-V_kJ_per_mol": 36.2, "log10_of_the_rate_per_second_with_1_mol_per_L_of_etchant": {"ωB97M-V": 6.5, "PBE0-D3(BJ)": 3.7, "r²SCAN-D4": 5.1, "LC-ωPBE-D3(BJ)": 6.1, "ωB97M-V in C-PCM": 6.2}}, {"celsius": 80, "barrier_by_ωB97M-V_kJ_per_mol": 44.2, "log10_of_the_rate_per_second_with_1_mol_per_L_of_etchant": {"ωB97M-V": 6.3, "PBE0-D3(BJ)": 5.0, "r²SCAN-D4": 6.4, "LC-ωPBE-D3(BJ)": 5.7, "ωB97M-V in C-PCM": 7.3}}], "another_path": {"mechanism": "binding first: the metal takes a new group, beside its waters or in place of one, and the bond breaks afterwards", "points": ["the reactants' complex", "saddle 1", "intermediate 1", {"point": "saddle 3", "what": "Between the two ends of its descents, H31 moves from O15 to O5.", "unstable_mode_per_cm": "529i", "that_mode_mostly_changes": ["O5–H31", "O15–H31"], "free_energy_at_25_C_kJ_per_mol": {"ωB97M-V": 27.8, "PBE0-D3(BJ)": 15.3, "r²SCAN-D4": 8.5, "LC-ωPBE-D3(BJ)": 21.7, "ωB97M-V in C-PCM": 16.4}, "energy_without_thermal_terms_by_ωB97M-V_kJ_per_mol": -78.3, "centre": "Ti6", "centre's_charge": 1.45, "centre's_neighbours": [{"atoms": "Ti6–O5", "group": "O(Ti), which leaves", "length_ang": 1.94, "bond_order": 0.61, "charge": -0.84, "hydrogen_bonds_accepted": 1}, {"atoms": "Ti6–O7", "group": "OH₂", "length_ang": 2.156, "bond_order": 0.32, "charge": -0.75, "hydrogen_bonds_accepted": 0, "angle_from_the_leaving_atom": 87}, {"atoms": "Ti6–O8", "group": "OH", "length_ang": 1.96, "bond_order": 0.61, "charge": -0.88, "hydrogen_bonds_accepted": 1, "angle_from_the_leaving_atom": 89}, {"atoms": "Ti6–O9", "group": "O", "length_ang": 1.677, "bond_order": 1.69, "charge": -0.78, "hydrogen_bonds_accepted": 1, "angle_from_the_leaving_atom": 107}, {"atoms": "Ti6–F10", "group": "F", "length_ang": 1.884, "bond_order": 0.61, "charge": -0.61, "hydrogen_bonds_accepted": 0, "angle_from_the_leaving_atom": 140}], "other_changing_bonds": [{"atoms": "O5–H31", "length_ang": 1.293, "bond_order": 0.34}, {"atoms": "O15–H31", "length_ang": 1.142, "bond_order": 0.49}]}, {"point": "intermediate 2", "what": "an intermediate with the bond whole, and a new group other than water on the metal", "molecules": "Ti₂H₁₂O₁₀F⁻ + 3 H₂O", "free_energy_at_25_C_kJ_per_mol": {"ωB97M-V": -7.0, "PBE0-D3(BJ)": 11.8, "r²SCAN-D4": -7.1, "LC-ωPBE-D3(BJ)": -0.9, "ωB97M-V in C-PCM": -24.0}, "energy_without_thermal_terms_by_ωB97M-V_kJ_per_mol": -123.3, "centre": "Ti6", "centre's_charge": 1.42, "centre's_neighbours": [{"atoms": "Ti6–O5", "group": "OH(Ti), which leaves", "length_ang": 2.021, "bond_order": 0.49, "charge": -0.83, "hydrogen_bonds_accepted": 0}, {"atoms": "Ti6–O7", "group": "OH₂", "length_ang": 2.525, "bond_order": 0.13, "charge": -0.79, "hydrogen_bonds_accepted": 0, "angle_from_the_leaving_atom": 77}, {"atoms": "Ti6–O8", "group": "OH", "length_ang": 1.92, "bond_order": 0.72, "charge": -0.84, "hydrogen_bonds_accepted": 1, "angle_from_the_leaving_atom": 94}, {"atoms": "Ti6–O9", "group": "O", "length_ang": 1.677, "bond_order": 1.72, "charge": -0.74, "hydrogen_bonds_accepted": 1, "angle_from_the_leaving_atom": 96}, {"atoms": "Ti6–F10", "group": "F", "length_ang": 1.888, "bond_order": 0.6, "charge": -0.61, "hydrogen_bonds_accepted": 0, "angle_from_the_leaving_atom": 154}, {"atoms": "Ti6–O14", "group": "OH₂", "length_ang": 2.22, "bond_order": 0.27, "charge": -0.74, "hydrogen_bonds_accepted": 0, "angle_from_the_leaving_atom": 82}]}, {"point": "saddle 4", "what": "Between the two ends of its descents, Ti6–O5 breaks.", "unstable_mode_per_cm": "66i", "that_mode_mostly_changes": ["O5–Ti6"], "free_energy_at_25_C_kJ_per_mol": {"ωB97M-V": 33.2, "PBE0-D3(BJ)": 24.5, "r²SCAN-D4": 20.5, "LC-ωPBE-D3(BJ)": 32.4, "ωB97M-V in C-PCM": 15.2}, "energy_without_thermal_terms_by_ωB97M-V_kJ_per_mol": -76.2, "centre": "Ti6", "centre's_charge": 1.54, "centre's_neighbours": [{"atoms": "Ti6–O5", "group": "OH(Ti), which leaves", "length_ang": 3.004, "bond_order": 0.06, "charge": -0.82, "hydrogen_bonds_accepted": 1}, {"atoms": "Ti6–O7", "group": "OH", "length_ang": 1.81, "bond_order": 0.96, "charge": -0.79, "hydrogen_bonds_accepted": 1, "angle_from_the_leaving_atom": 77}, {"atoms": "Ti6–O8", "group": "OH", "length_ang": 1.779, "bond_order": 1.09, "charge": -0.77, "hydrogen_bonds_accepted": 0, "angle_from_the_leaving_atom": 79}, {"atoms": "Ti6–O9", "group": "OH", "length_ang": 1.828, "bond_order": 0.92, "charge": -0.81, "hydrogen_bonds_accepted": 0, "angle_from_the_leaving_atom": 70}, {"atoms": "Ti6–F10", "group": "F", "length_ang": 1.813, "bond_order": 0.78, "charge": -0.52, "hydrogen_bonds_accepted": 0, "angle_from_the_leaving_atom": 173}]}, "the products' complex"], "barrier_at_25_C_kJ_per_mol": {"ωB97M-V": 41.4, "PBE0-D3(BJ)": 41.3, "r²SCAN-D4": 42.6, "LC-ωPBE-D3(BJ)": 38.7, "ωB97M-V in C-PCM": 45.0}}, "net_reaction": {"about": "That bond's reaction with the neutral reagent, between separate molecules in the continuum with no explicit water, each at 1 mol/L but for water, which is pure. Against eight measured equilibria, ωB97M-V's net reactions are 28 kJ/mol (109%) too favourable for the four in which HF replaces a borate's OH, and 6 (47%) off on average for the rest. Against the NBS tables (Wagman et al., J. Phys. Chem. Ref. Data 11, Suppl. 2, 1982), ωB97M-V in SMD hydrates a lone HF 14 kJ/mol (43%) too weakly, and a water 4 kJ/mol (16%) too strongly, which by itself makes the side with HF too high.", "smiles": "F + [OH][Ti]([OH])([OH])[O][Ti]([OH])([OH])[OH] >> [OH][Ti]([OH])([OH])[F] + [OH][Ti]([OH])([OH])[OH]", "free_energy_at_25_C_kJ_per_mol": {"ωB97M-V": -37.7, "PBE0-D3(BJ)": -33.2, "r²SCAN-D4": -36.6, "LC-ωPBE-D3(BJ)": -39.4, "CCSD(T)": -19.1, "ωB97M-V in C-PCM": -35.1}, "energy_without_thermal_terms_by_ωB97M-V_kJ_per_mol": -18.0}, "starts_in_the_search": 10196, "series": ["M(OH)₃–OM(OH)₃, in which what changes is the element M", "Ti(OH)₃–OTi(OH)₃ with each etchant"], "structures_ang": {"the separate cluster": ["O -1.790 0.089 1.139", "Ti -1.067 1.429 0.166", "O -0.587 2.858 1.194", "O -2.197 2.038 -1.131", "O 0.405 0.627 -0.563", "Ti 1.207 -0.985 -0.468", "O 2.856 -0.917 0.282", "O 0.030 -1.947 0.574", "O 1.415 -1.752 -2.107", "H -1.312 -0.775 1.121", "H -0.229 2.789 2.094", "H -2.827 1.477 -1.610", "H 3.134 -0.312 0.989", "H 0.258 -2.747 1.076", "H 0.703 -1.872 -2.757"], "the reactants' complex": ["O -1.336 -0.149 2.520", "Ti -0.166 -0.923 1.208", "O 1.332 -0.424 1.756", "O -2.300 -2.190 0.461", "O -0.607 0.251 -0.189", "Ti -0.434 1.159 -1.707", "O -1.023 -0.119 -2.880", "O -1.734 2.458 -2.064", "O 1.337 1.274 -2.385", "F -1.366 -2.530 -1.931", "O 0.355 2.826 -0.290", "O -1.261 2.557 1.933", "O -0.308 -2.832 2.342", "O 2.585 -1.032 -1.605", "O 2.631 1.722 0.765", "O 0.578 -2.285 -0.294", "H -2.277 -0.366 2.434", "H -0.123 -2.447 -1.000", "H -2.092 -2.335 -0.505", "H -3.044 -1.570 0.475", "H -1.669 3.305 -1.598", "H 1.891 2.020 -2.113", "H -0.237 2.803 0.503", "H 1.224 2.507 0.064", "H -0.960 3.021 2.728", "H -1.276 1.598 2.183", "H -1.121 -3.277 2.044", "H 0.411 -3.460 2.167", "H 3.272 -0.783 -0.969", "H 2.179 -0.173 -1.893", "H 2.197 0.906 1.134", "H 3.184 1.398 0.037", "H 1.340 -1.855 -0.770", "H -1.181 -1.053 -2.562"], "saddle 1": ["O -1.031 0.146 2.891", "Ti -0.780 -0.947 1.352", "O 0.526 -2.085 2.048", "O -2.194 -2.132 1.596", "O -1.700 0.298 0.259", "Ti -1.564 1.648 -0.895", "O -2.744 1.588 -2.320", "O -2.025 3.118 0.069", "O 0.246 1.886 -1.280", "F -1.204 -0.518 -2.564", "O 0.999 0.337 0.868", "O -1.887 2.689 2.746", "O 3.508 -0.824 0.691", "O 2.238 -1.968 -1.538", "O -0.317 -1.868 -0.572", "O 1.202 0.057 -3.145", "H -0.566 -0.104 3.704", "H 1.353 0.219 -4.088", "H -3.098 -1.821 1.435", "H -2.495 0.759 -2.786", "H -2.015 3.028 1.061", "H 0.674 1.388 -2.013", "H 0.886 0.918 0.078", "H 1.893 -0.068 0.807", "H -1.581 1.743 2.828", "H -2.755 2.711 3.175", "H 4.272 -0.231 0.611", "H 3.746 -1.453 1.391", "H 2.776 -1.557 -0.829", "H 2.023 -1.238 -2.162", "H 0.635 -1.983 -0.818", "H -0.716 -1.361 -1.342", "H 0.239 -0.216 -3.051", "H 1.456 -2.159 1.794"], "intermediate 1": ["O -2.669 -1.214 2.006", "Ti -1.584 0.173 1.344", "O -1.364 1.555 2.602", "O -2.263 0.786 -0.077", "O 0.100 -0.559 0.978", "Ti 1.359 -1.428 0.097", "O 0.491 -1.119 -1.836", "O 0.822 -3.200 -0.231", "O 2.666 -0.262 -0.583", "F 2.484 -1.914 1.484", "O -1.952 -3.350 0.247", "O -0.448 2.708 -1.009", "O 3.165 1.645 1.334", "O -2.157 -1.423 -1.784", "O 1.300 1.339 -2.495", "O 0.779 3.042 1.447", "H -3.610 -1.250 1.776", "H -1.952 2.326 2.603", "H 0.026 2.880 -0.157", "H 0.676 -0.223 -2.220", "H 0.838 -3.557 -1.132", "H 0.654 1.914 -1.993", "H -2.156 -2.696 0.950", "H 2.435 0.328 -1.328", "H -0.500 -1.262 -1.879", "H -1.133 2.044 -0.761", "H 3.358 1.176 2.160", "H 3.028 0.929 0.664", "H -2.310 -0.609 -1.248", "H -0.971 -3.338 0.167", "H -2.201 -2.153 -1.123", "H 1.349 1.692 -3.396", "H 1.614 2.516 1.449", "H 0.126 2.503 1.943"], "saddle 2": ["O -0.907 -0.657 2.947", "Ti -0.170 -0.155 1.283", "O 0.546 1.831 2.595", "O 1.150 0.956 -0.104", "O -0.339 -1.511 0.325", "Ti 1.612 -2.522 -1.398", "O 0.076 -3.422 -1.917", "O 1.668 -0.900 -1.890", "O 2.396 -2.717 0.331", "F 2.868 -3.405 -2.430", "O -0.759 2.493 -1.364", "O -2.066 -1.513 -1.818", "O -0.459 0.337 -3.176", "O 1.814 -0.765 1.944", "O -1.933 3.005 2.409", "O -1.625 0.999 0.663", "H -1.207 -1.571 3.058", "H -1.569 -1.461 -0.969", "H 1.421 0.290 -0.805", "H 0.664 1.657 -0.591", "H 1.197 2.338 2.086", "H -0.578 1.160 -2.660", "H -1.229 2.054 -0.602", "H -0.958 3.440 -1.311", "H 2.374 -3.586 0.760", "H -1.616 -0.836 -2.374", "H -0.254 2.409 2.635", "H 0.332 -0.094 -2.772", "H 2.117 -1.529 1.354", "H 2.506 -0.087 1.898", "H -1.972 2.297 1.709", "H -1.967 3.843 1.925", "H -2.389 0.525 0.300", "H -0.746 -2.901 -2.039"], "the products' complex": ["O -2.439 0.126 1.688", "Ti -1.267 1.438 1.054", "O 2.919 0.140 0.606", "O 0.482 2.588 0.318", "O -1.299 0.888 -0.785", "Ti 0.793 -2.307 -1.346", "O 0.662 -3.744 -2.169", "O 1.201 -0.850 -2.563", "O 0.173 -2.537 0.524", "F 2.588 -2.259 -0.701", "O -2.511 -2.483 0.686", "O -0.798 2.244 2.673", "O 1.947 1.484 -1.620", "O 0.307 -0.044 1.455", "O -1.203 -1.582 -1.573", "O -2.465 2.830 0.611", "H -2.448 -0.062 2.639", "H 1.004 2.202 -0.438", "H 0.672 -0.782 -3.371", "H 1.130 2.826 0.999", "H 2.761 0.721 -0.170", "H -1.040 1.479 -1.506", "H -1.540 -2.656 0.788", "H -2.600 -1.564 1.030", "H 0.732 -3.102 1.078", "H 2.389 1.998 -2.312", "H 2.917 -0.759 0.213", "H 1.642 0.621 -2.041", "H 0.172 -0.988 1.153", "H 1.243 0.151 1.200", "H -1.835 -2.005 -0.944", "H -1.239 -0.603 -1.316", "H -2.631 3.469 1.321", "H -0.418 3.122 2.816"], "saddle 3": ["O 0.375 -2.456 -1.515", "Ti -0.011 -1.930 0.258", "O 1.402 -2.477 1.385", "O -1.473 -2.587 0.773", "O -0.089 -0.054 0.264", "Ti -1.529 1.245 0.331", "O -2.334 0.253 -1.406", "O -1.068 1.610 2.201", "O -1.011 2.610 -0.493", "F -3.358 1.356 0.767", "O 1.032 2.025 -2.229", "O -3.644 -1.972 -0.662", "O 3.592 -0.941 1.224", "O 1.384 2.597 2.321", "O 2.089 1.026 0.376", "O -0.303 -0.274 -3.101", "H -0.117 -3.180 -1.931", "H 1.251 -3.006 2.182", "H -3.755 -2.640 -1.355", "H -2.848 -0.578 -1.214", "H -1.693 2.177 2.677", "H 2.739 0.330 0.718", "H 1.706 1.723 -1.596", "H 0.287 2.304 -1.639", "H -1.635 0.022 -2.078", "H -2.876 -2.289 -0.111", "H 2.836 -1.577 1.361", "H 3.965 -0.788 2.106", "H 0.428 2.278 2.319", "H 1.344 3.534 2.074", "H 1.077 0.504 0.294", "H 1.937 1.698 1.122", "H 0.256 0.495 -2.835", "H 0.044 -1.041 -2.587"], "intermediate 2": ["O 0.054 -2.534 -1.452", "Ti 0.187 -1.945 0.386", "O 1.270 -3.333 1.112", "O -1.347 -2.361 0.939", "O -0.242 -0.009 -0.292", "Ti -1.501 1.413 0.399", "O -2.127 1.243 -2.041", "O -0.408 2.876 -0.194", "O -1.040 1.304 2.008", "F -3.123 2.377 0.434", "O 2.470 -1.104 -0.477", "O 0.713 -0.727 2.137", "O 2.037 3.105 0.838", "O -2.905 -0.307 0.441", "O 2.960 0.682 1.529", "O -2.005 -1.395 -2.770", "H 0.865 -2.423 -1.972", "H 2.227 -3.282 0.972", "H 1.583 -0.268 2.029", "H -3.032 1.563 -2.169", "H -0.493 3.118 -1.129", "H 3.157 -1.783 -0.542", "H 2.659 1.601 1.283", "H 2.802 -0.463 0.194", "H -2.140 0.293 -2.326", "H 0.057 0.021 2.203", "H 2.593 3.542 0.177", "H 1.132 3.033 0.415", "H -3.599 -0.213 1.111", "H -2.402 -1.148 0.666", "H -0.109 0.029 -1.250", "H 3.752 0.784 2.077", "H -1.249 -1.828 -2.281", "H -2.797 -1.856 -2.457"], "saddle 4": ["O 0.804 2.289 -1.857", "Ti 0.830 0.464 -1.396", "O 1.027 -0.473 -2.778", "O 2.217 0.144 -0.124", "O -0.764 0.014 -0.530", "Ti -0.431 -2.325 1.324", "O 0.941 -1.239 1.789", "O -0.147 -3.111 -0.246", "O -2.083 -1.577 1.554", "F -0.414 -3.650 2.562", "O -1.426 2.047 1.235", "O 2.345 2.151 1.832", "O -2.771 -1.253 -1.972", "O -0.540 -2.613 -2.829", "O 0.597 3.815 0.410", "O 0.185 1.026 3.258", "H 0.933 2.607 -2.762", "H 1.654 1.807 2.443", "H 3.033 -0.316 -0.375", "H 1.486 -0.750 1.109", "H -0.312 -2.973 -1.221", "H -1.509 -0.411 -1.018", "H -1.258 1.319 0.589", "H -0.799 2.754 0.955", "H -2.281 -0.712 1.160", "H 2.398 1.458 1.136", "H -2.111 -1.853 -2.388", "H -3.277 -1.821 -1.371", "H 0.089 -1.841 -2.928", "H -0.309 -3.261 -3.510", "H 0.671 3.385 -0.475", "H 1.271 3.335 0.947", "H 0.413 0.157 2.861", "H -0.462 1.404 2.615"]}, "run_times": ["search by a learned potential (OrbMol-v2) plus a model of solvation (34 atoms): 653 s on 32 vCPUs (AMD EPYC).", "convergence of saddles, with the descents to their ends, by B3LYP-D4 in C-PCM water, in PySCF, 9 runs (34 atoms): 712 to 1,826 s each on 16 vCPUs (AMD EPYC, Intel Xeon).", "relaxation of the lowest candidates by B3LYP-D4 in C-PCM water, in PySCF, 12 runs (34 atoms): 165 to 1,427 s each on 16 vCPUs (AMD EPYC, Intel Xeon).", "search by a learned potential (OrbMol-v2) plus a model of solvation, 5 runs (15 to 34 atoms): 144 to 1,963 s each on 16 vCPUs (AMD EPYC, Intel Xeon).", "vibrations by B3LYP-D4 in C-PCM water, in PySCF, 9 runs (34 atoms): 1,483 to 2,747 s each on 32 vCPUs (AMD EPYC, Intel Xeon).", "def2-TZVPD single points in PySCF, in four functionals in SMD water, and in ωB97M-V also in C-PCM and a vacuum, 19 runs (34 atoms): 1,710 to 2,760 s each on 8 vCPUs (AMD EPYC, Intel Xeon).", "relaxation of the lowest candidates by B3LYP-D4 in C-PCM water, in PySCF (15 atoms): 377 s on 8 vCPUs (Intel Xeon).", "vibrations by B3LYP-D4 in C-PCM water, in PySCF, 2 runs (15 to 19 atoms): 313 to 385 s each on 16 vCPUs (AMD EPYC).", "relaxation of the lowest candidates by B3LYP-D4 in C-PCM water, in PySCF, 4 runs (2 to 19 atoms): 12 to 289 s each on 4 vCPUs (AMD EPYC).", "search by a learned potential (OrbMol-v2) plus a model of solvation, 3 runs (2 to 9 atoms): 11 to 205 s each on 4 vCPUs (AMD EPYC, Intel Xeon).", "vibrations by B3LYP-D4 in C-PCM water, in PySCF, 3 runs (2 to 9 atoms): 7 to 149 s each on 4 vCPUs (AMD EPYC).", "def2-TZVPD single points in PySCF, in four functionals in SMD water, and in ωB97M-V also in C-PCM and a vacuum, 5 runs (2 to 19 atoms): 11 to 500 s each on 4 vCPUs (AMD EPYC)."]}